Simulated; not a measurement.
{"formula": "SrAcPd2", "space_group": "Amm2", "property": "electric field gradients and quadrupole couplings", "method": {"name": "r²SCAN", "program": "our DFT code", "known_error": "In our tests on 74 crystals, 83 quadrupole couplings of various elements lay typically 10% from the measured ones, and within 25% four times in five, though small ones can be far off."}, "notes": ["The gradients are for atoms at rest. Vzz is the tensor's principal value of largest size. A coupling is the size of eQVzz/h, for the isotope's tabulated quadrupole moment Q (Stone, IAEA, INDC(NDS)-0833, 2021). A site's number counts its element's sites in the structure's order.", "We haven't compared a gradient at Ac with measurement, so the known error doesn't cover it.", "The values leave out spin–orbit coupling."], "caution": "Some of these results are doubtful; see the notes after them.", "values": {"sites": {"Sr": {"Vzz_1e21_V_per_m2": -1.02, "asymmetry": 0.05, "isotope": "87Sr", "quadrupole_coupling_size_MHz": 7.53, "highest_NQR_line_MHz": 1.25}, "Ac": {"Vzz_1e21_V_per_m2": 4.56, "asymmetry": 0.43}, "Pd1": {"Vzz_1e21_V_per_m2": 7.04, "asymmetry": 0.68, "Vzz_axis": "along b", "isotope": "105Pd", "quadrupole_coupling_size_MHz": 112, "highest_NQR_line_MHz": 31.4}, "Pd2": {"Vzz_1e21_V_per_m2": -5.73, "asymmetry": 0.68, "Vzz_axis": "along a", "isotope": "105Pd", "quadrupole_coupling_size_MHz": 91.4, "highest_NQR_line_MHz": 25.5}}}, "structure": {"cell": {"a": 4.604, "b": 4.173, "c": 11.539}, "sites": [["Sr", "2a", 0, 0, 0], ["Ac", "2b", 0.5, 0, 0.2723], ["Pd", "2a", 0, 0, 0.7188], ["Pd", "2b", 0.5, 0, 0.5619]], "relaxed_in": "r²SCAN", "starting_structure": "a calculated one from the Alexandria database"}, "ground_state": {"method": "r²SCAN", "program": "our DFT code", "energy_above_hull_meV_per_atom": 0, "magnetic_order": "none"}, "notes_on_the_results": {"notes": ["By Löwdin's projections, Pd1's d orbitals hold 9.34 electrons, and dxy + dx²−y² − (dxz + dyz)/2 − dz² is 0.00, with z along the axis of Vzz; Pd2's d orbitals hold 9.40 electrons, and dxy + dx²−y² − (dxz + dyz)/2 − dz² is −0.03, with z along the axis of Vzz. These counts move charge from anions to cations, so they compare only between sites with like neighbours, and to about 0.03 electron. A positive imbalance makes Vzz more positive, but uneven p orbitals, which aren't counted, often outweigh it.", "The gradient at Pd1 and Pd2 is what is left of large parts that cancel. In our repeats of gradients over 0.3 × 10²¹ V/m² that passed our other checks, our DFT code's and VASP's sizes differed by over a quarter at 3 of 36 sites of Pd and 12 of 55 of Pt.", "At Sr and Ac, a coarser mesh of k-points may change the gradient by up to a quarter, or by 0.04 × 10²¹ V/m² where it is small."]}, "run_times": {"this_property": ["Our DFT code, r²SCAN single point with electric field gradients, 2 runs (4 atoms): 14 s (3,600 k-points) and 46 s (9,438 k-points) on 16 vCPUs (AMD EPYC).", "Our DFT code, r²SCAN single point (4 atoms, 1,920 k-points): 51 s on 4 vCPUs (AMD EPYC).", "Together these used 19 vCPU-minutes."]}}